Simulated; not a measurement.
{"formula": "InGa3Sn2", "space_group": "Cmmm", "property": "electric field gradients and quadrupole couplings", "method": {"name": "r²SCAN", "program": "dft", "known_error": "In our tests on 74 crystals, 83 quadrupole couplings of various elements lay typically 10% from the measured ones, and within 25% four times in five, though small ones can be far off."}, "notes": ["The gradients are for atoms at rest. Vzz is the tensor's principal value of largest size. A coupling is the size of eQVzz/h, for the isotope's tabulated quadrupole moment Q (Stone, IAEA, INDC(NDS)-0833, 2021). A site's number counts its element's sites in the structure's order.", "Spin–orbit coupling is left out, which can move the gradients at and beside In and Sn. In our tests it moved some heavy elements' by next to nothing, and Bi's in Bi₂Se₃ by over half.", "The remaining notes are on the crystal's structure and ground state.", "r²SCAN puts grey tin, the reference for Sn, about 0.1 eV per atom too far below white tin, the metal (against the real difference in Mehl et al., arXiv:2010.07168). So a metal's formation energy can be about 0.1 eV too high for each Sn atom, as our fit to measured intermetallics also finds, with a wide scatter. That changes its energy above the hull only where elemental Sn is a competing phase."], "caution": "Some of these results are doubtful; see the notes after them.", "values": {"sites": {"In": {"Vzz_1e21_V_per_m2": -1.43, "asymmetry": 0.07, "isotope": "115In", "quadrupole_coupling_size_MHz": 26.7, "highest_NQR_line_MHz": 4.45}, "Ga1": {"Vzz_1e21_V_per_m2": -1.82, "asymmetry": 0.14, "Vzz_axis": "along c", "isotope": "69Ga", "quadrupole_coupling_size_MHz": 7.53, "highest_NQR_line_MHz": 3.78}, "Ga2": {"Vzz_1e21_V_per_m2": -1.75, "asymmetry": 0.03, "Vzz_axis": "along c", "isotope": "69Ga", "quadrupole_coupling_size_MHz": 7.25, "highest_NQR_line_MHz": 3.63}, "Sn": {"Vzz_1e21_V_per_m2": -3.32, "asymmetry": 0.09}}}, "structure": {"cell": {"a": 4.762, "b": 14.248, "c": 3.994}, "sites": [["In", "2a", 0, 0, 0], ["Ga", "2c", 0.5, 0, 0.5], ["Ga", "4j", 0, 0.1664, 0.5], ["Sn", "4i", 0, 0.333, 0]], "relaxed_in": "r²SCAN", "starting_structure": "a calculated one from the Alexandria database"}, "ground_state": {"method": "r²SCAN", "program": "dft", "energy_above_hull_meV_per_atom": 178, "magnetic_order": "none"}, "notes_on_the_results": {"notes": ["At Ga1, a coarser mesh of k-points changes the gradient by 6%.", "At Ga2, a coarser mesh of k-points changes the gradient by 6%.", "By Löwdin's projections, Ga1's p orbital along the axis of Vzz holds 0.60 electrons, and the two across it 0.56 each on average; Ga2's p orbital along the axis of Vzz holds 0.60 electrons, and the two across it 0.57 each on average. These counts move charge from anions to cations, so they compare only between sites with like neighbours, and to about 0.03 electron. In our tests an imbalance of under 0.2 electron followed the gradient poorly.", "At In and Sn, a coarser mesh of k-points may change the gradient by up to a quarter, or by 0.04 × 10²¹ V/m² where it is small.", "The remaining notes are on the crystal's structure and ground state.", "Started from a learned potential's guess instead, DFT relaxes the crystal into another form, with space group Cmmm and 22.99 Å³ per atom, which is 14 meV per atom lower, and which the energy above the hull doesn't count."]}, "run_times": {"this_property": ["r²SCAN single point with electric field gradients, 2 runs (6 atoms): 11 s (1,500 k-points) and 20 s (2,880 k-points) on 16 vCPUs (AMD EPYC).", "r²SCAN single point (6 atoms, 648 k-points): 22 s on 4 vCPUs (AMD EPYC).", "Together these used 9.7 vCPU-minutes."]}}